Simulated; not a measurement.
{"formula": "Rb3AgCo2Cl8", "space_group": "P-3m1", "property": "relaxed structure and formation energy", "method": {"name": "r²SCAN+U+rVV10 (U = 2.3 eV on Co)", "program": "dft", "known_error": "On oxides and halides with a U in our tests, it missed measured formation enthalpies by 0.03 eV per atom and volumes by 2% on average. Its competing phases and elements may have used any of our builds. Put on one zero, their energies agreed within 0.13 meV per atom in nine of ten, but about one magnetic run in fifty ended in another state."}, "notes": ["A learned potential took the relaxation's first steps, and DFT finished it. No distortion of lower symmetry was looked for, except any that an order of spins or orbitals brings, so the crystal may be unstable against one.", "The hull is built from a list of measured and predicted phases of these elements, in the same method. Most of those were relaxed by a learned potential and then loosely by DFT, which in a few left the potential's cell as it was.", "The energies of the metals with a U, and of O₂, F₂ and Cl₂, each have a shift that is fitted to measured formation enthalpies.", "A label such as Rb1 counts that element's sites, in the structure's order.", "The formation energy is relative to bcc Rb, fcc Ag, Co's fitted energy and Cl₂'s fitted energy.", "Our list of phases has no other structure of this formula, so none was compared.", "Its gap is called direct or indirect in the zone of the magnetic cell, which is twice as large as the crystal's primitive cell and folds its bands.", "In our tests on five chlorides and bromides, the gap in r²SCAN with a U was up to 1.5 eV too narrow.", "r²SCAN+U+rVV10 can choose the wrong magnetic order, or give one to a crystal that really has none."], "caution": "Some of these results are doubtful; see the notes after them.", "values": {"formation_energy_eV_per_atom": -1.498, "energy_above_hull_meV_per_atom": 34, "band_gap_eV": 2.86, "gap_is_direct": false, "least_direct_gap_eV": 2.87, "density_g_per_cm3": 3.2, "volume_Å3_per_atom": 28.41, "magnetic_order": "antiferromagnetic", "kind_of_order_is_decided_in_this_method": true, "net_moment_μB_per_formula_unit": 0.0, "dimensions_of_bonding": 3, "is_polar": false, "nearest_neighbours_Å": {"Co–Cl": 2.22, "Ag–Cl": 2.68, "Rb–Cl": 3.11}, "neighbours": {"Rb1": "12 Cl (6 at 3.47 and 6 at 4.11 Å) [distorted RbCl₁₂ icosahedron]", "Rb2": "10 Cl (1 at 3.11, 3 at 3.50 and 6 at 3.61 Å)", "Ag": "6 Cl at 2.68 Å [AgCl₆ octahedron, angles 82 to 98°]", "Co": "4 Cl (1 at 2.22 and 3 at 2.28 Å) [CoCl₄ tetrahedron, angles 103 to 115°]", "Cl1": "1 Co at 2.22 Å and 4 Rb (1 at 3.11 and 3 at 4.11 Å)", "Cl2": "1 Co at 2.28 Å, 1 Ag at 2.68 Å (Co–Cl–Ag 165°) and 4 Rb (1 at 3.47, 1 at 3.50 and 2 at 3.61 Å)"}, "shortest_distances_of_other_pairs_Å": {"Rb–Co": 3.79}, "lowest_mixture_of_other_formulas": [{"formula": "RbCoCl3", "space_group": "P6_3/mmc", "share_of_atoms": 0.625, "formation_energy_eV_per_atom": -1.568, "structure_is_from": "the Materials Project"}, {"formula": "Rb5AgCoCl8", "space_group": "Fmm2", "share_of_atoms": 0.268, "formation_energy_eV_per_atom": -1.814, "structure_is_by_analogy": true}, {"formula": "AgCl", "space_group": "Fm-3m", "share_of_atoms": 0.107, "formation_energy_eV_per_atom": -0.617, "structure_is_from": "the Materials Project"}], "energy_above_that_mixture_meV_per_atom": 34}, "structure": {"cell": {"a": 7.097, "c": 9.117}, "sites": [["Rb", "1a", 0, 0, 0], ["Rb", "2d", "1/3", "2/3", 0.3817], ["Ag", "1b", 0, 0, 0.5], ["Co", "2d", "1/3", "2/3", 0.7977], ["Cl", "2d", "1/3", "2/3", 0.0411], ["Cl", "6i", 0.1657, 0.8343, 0.6914]], "relaxed_in": "r²SCAN+U+rVV10 (U = 2.3 eV on Co)", "before_relaxation": {"source": "a calculated one from the Alexandria database", "space_group": "P-3m1", "cell": {"a": 7.288, "c": 9.288}, "sites": [["Rb", "1a", 0, 0, 0], ["Rb", "2d", "1/3", "2/3", 0.3646], ["Ag", "1b", 0, 0, 0.5], ["Co", "2d", "1/3", "2/3", 0.7835], ["Cl", "2d", "1/3", "2/3", 0.0209], ["Cl", "6i", 0.1678, 0.8322, 0.6876]]}}, "notes_on_the_results": {"notes": ["Through its 6 Cl, Ag shares corners with 6 Co. Through its 4 Cl, Co shares corners with 3 Ag. That count leaves out Rb.", "Occupations of the d shells' natural orbitals, out of 1 for each spin, with U = 2.3 eV on Co: Co, majority 1.00 × 2, 0.99 × 3 and minority 0.99 × 2, 0.12, 0.11 × 2.", "The electrons with a U may settle in several states, and this is the lowest that a search found in this cell."]}, "run_times": {"relaxation_and_ground_state": ["The learned potential PET-OMat, first guess at the structure, which DFT may not use (14 atoms): 8 s on 4 vCPUs (AMD EPYC).", "r²SCAN+U+rVV10 single point, 7 runs (14 atoms): from 12 s (36 k-points, light settings) to 41 s (36 k-points, spin-polarised) on 4 vCPUs (Intel Xeon), summing to 2.8 min.", "r²SCAN+U+rVV10 single point, 11 runs (spin-polarised): from 10 s (28 atoms, 8 k-points, light settings) to 81 s (28 atoms, 72 k-points) on 16 vCPUs (Intel Xeon), summing to 4.6 min.", "r²SCAN+U+rVV10 search for the lowest filling of the orbitals, 2 runs (spin-polarised, light settings): 82 s (28 atoms, 4 k-points) and 2.1 min (14 atoms, 9 k-points) on 4 vCPUs (Intel Xeon).", "r²SCAN+U+rVV10 relaxation (14 atoms, 36 k-points, spin-polarised, 6 steps): 22 s on 16 vCPUs (Intel Xeon).", "r²SCAN+U+rVV10 single point with band energies, 2 runs (28 atoms, 72 k-points, spin-polarised): 84 s (bands at 12 k-points) and 2.1 min (bands at 59 k-points) on 16 vCPUs (Intel Xeon).", "Together these used 2.7 vCPU-hours."]}}